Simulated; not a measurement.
{"formula": "Na3Sn2TaSe6", "space_group": "C2/m", "property": "band gap", "method": {"name": "HSE06, without phonons or spin–orbit coupling, but for the values that name the coupling", "program": "dft", "known_error": "In our tests on 27 semiconductors to which it gave under 1 eV, HSE06 missed the measured gap by 0.2 eV on average."}, "notes": ["The change that spin–orbit coupling makes to the gap is from HSE06 made self-consistent with it.", "Coordinates of k are in the reciprocal axes of the conventional cell."], "structure": {"cell": {"a": 7.136, "b": 12.361, "c": 7.058, "beta": 110.01}, "sites": [["Na", "2a", 0, 0, 0], ["Na", "4g", 0, 0.3246, 0], ["Sn", "4h", 0, 0.165, 0.5], ["Ta", "2d", 0, 0.5, 0.5], ["Se", "4i", 0.2768, 0, 0.7246], ["Se", "8j", 0.2256, 0.3495, 0.7253]], "relaxed_in": "r²SCAN+rVV10", "starting_structure": "a calculated one from the Alexandria database"}, "values": {"band_gap_eV": 0.59, "gap_type": "indirect", "valence_top_at": "zone-boundary point k = (0, 1, 0)", "conduction_bottom_at": "zone-boundary point k = (0, 1, 0.5)", "least_direct_gap_eV": 0.63, "least_direct_gap_at": "zone-boundary point k = (0, 1, 0)", "band_gap_with_spin_orbit_eV": 0.55, "least_direct_gap_with_spin_orbit_eV": 0.59}, "ground_state": {"method": "r²SCAN+rVV10", "program": "dft", "energy_above_hull_meV_per_atom": 0, "band_gap_eV": 0.35, "band_gap_with_spin_orbit_eV": 0.28, "magnetic_order": "none"}, "notes_on_the_results": {"notes": ["The coupling changes the ground state's gap by at most a third, and on average narrows its direct gaps by under a third of the least one, so the bands are taken not to be inverted by it."]}, "run_times": {"this_property": ["HSE06 single point with band energies, 3 runs (12 atoms): from 23 s (18 k-points, bands at 5 k-points) to 45 s (4×4×4 k-mesh, bands at 1 k-point) on 16 vCPUs (Intel Xeon), summing to 1.7 min.", "HSE06 single point, 3 runs (12 atoms): from 26 s (36 k-points) to 35 s (18 k-points) on 16 vCPUs (Intel Xeon), summing to 93 s.", "HSE06+SOC single point with band energies, 2 runs (12 atoms, 36 k-points): 2.1 min (bands at 1 k-point) and 2.9 min (bands at 5 k-points) on 32 vCPUs (Intel Xeon).", "Together these used 3.6 vCPU-hours."]}}